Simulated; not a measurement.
{"formula": "Ce2ThO6", "space_group": "I4/mmm", "property": "refractive index and optical absorption", "method": {"name": "r²SCAN by independent particles, moved to HSE06's gap, without excitons, local fields, phonons or spin–orbit coupling", "program": "dft", "known_error": "In our tests on 54 crystals with direct gaps over 1.2 eV, it missed the refractive index measured below the gap by 3% on average, while Abbe numbers were about a quarter too high, and absorption near the edge was often only half the measured."}, "notes": ["r²SCAN misplaces the f levels of Ce, so the transitions from or to them are unreliable.", "The onsets share the error of HSE06's gap. In our three tests on gaps that end in an empty f level, HSE06 without spin–orbit coupling lay 0 to 1.1 eV above the measured optical gap.", "Coordinates of k are in the reciprocal axes of the conventional cell.", "The remaining notes are on the crystal's structure and ground state.", "The gap in r²SCAN is typically 20 to 30% too narrow, by our tests.", "With spin–orbit coupling a gap in r²SCAN is usually too narrow, so it needn't be nearer the real one than the gap without."], "caution": "Some of these results are doubtful; see the notes after them.", "structure": {"cell": {"a": 3.886, "c": 16.48}, "sites": [["Ce", "4e", 0, 0, 0.3319], ["Th", "2a", 0, 0, 0], ["O", "4d", 0, 0.5, 0.25], ["O", "8g", 0, 0.5, 0.0855]], "relaxed_in": "r²SCAN", "starting_structure": "a calculated one from the Alexandria database"}, "values": {"refractive_index_at_long_wavelengths": 2.29, "electronic_permittivity": 5.26, "refractive_index_at_589_nm": 2.41, "birefringence_at_long_wavelengths": 0.001, "birefringence_at_589_nm": 0.0, "abbe_number": 14, "onset_of_direct_absorption_at_1_per_μm_eV": 3.53, "onset_above_band_gap_eV": 0.06, "onset_of_direct_absorption_at_10_per_μm_eV": 3.7, "direct_absorption_at_589_nm_per_μm": 0, "efficiency_of_an_ideal_solar_cell_0.5_μm_thick_by_direct_absorption_percent": 1.1}, "ground_state": {"method": "r²SCAN", "program": "dft", "energy_above_hull_meV_per_atom": 8, "magnetic_order": "none"}, "notes_on_the_results": {"notes": ["Every transition is moved up by 1.32 eV, which makes the least direct gap 3.49 eV, as in HSE06. The band gap in HSE06 is 3.47 eV, and without phonons nothing is absorbed between the two.", "The transition across r²SCAN's least direct gap, at a point near k = (0.52, 0, 0), is weak: its Kane energy 2|p|²/m is 0.02 eV, as a mean over polarisations. That is summed over the 2 transitions within about 0.03 eV of the lowest. No transition at that point up to 3.0 eV higher has a mean Kane energy of 1 eV.", "The polarisations' onsets lie close together: their spread, from where one reaches 1 per μm to where all do, is 0.02 eV.", "Up to 10 eV, the mean ε₂, smoothed by 0.1 eV, has peaks of 7.7 at 4.1 eV and 3.4 at 5.5 eV.", "Spin–orbit coupling, which is left out, narrows the least direct gap by 0.13 eV, and may move the onsets by as much."]}, "run_times": {"this_property": ["HSE06 single point with band energies (9 atoms, 72 k-points, bands at 4 k-points): 82 s on 16 vCPUs (Intel Xeon).", "r²SCAN single point with independent-particle optics (9 atoms, 147 k-points, 100 bands, k·p interpolation between the k-points): 50 s on 4 vCPUs (Intel Xeon).", "r²SCAN single point with independent-particle optics (9 atoms, 147 k-points, 1 k-point for the optics, 50 empty bands): 15 s on 4 vCPUs (Intel Xeon).", "Together these used 26 vCPU-minutes."]}}